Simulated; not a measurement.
{"formula": "HfZr2N", "space_group": "Cmc2_1", "property": "surface energy and work function", "of": {"face": "(0 2 1)", "terminations": ["half a plane of Zr, with Zr at 0.18 Å and Zr at 1.37 Å beneath it as cut", "half a plane of Zr, with Hf at 1.35 Å beneath it as cut"]}, "method": {"name": "r²SCAN on a slab", "program": "dft", "known_error": "In our r²SCAN tests, work functions were 0.2 eV too low on average and up to 0.7 (37 faces of 16 crystals), and five elements' mean surface energies within 21% of measurement; compounds' are untested."}, "notes": ["The surface stress is rough: in our test on one face of a metal, it went from 0.8 to 1.9 N/m with the mesh and the thickness.", "The cut leaves half of one plane on each side, and a face that ends in a whole plane can have very different values.", "The slab's two sides differ, so its energy and stress are their means, and any pair of numbers is in the order of the terminations.", "The slab is bare and stoichiometric. A learned potential (PET-OMat) chose its cut and starting positions, from which r²SCAN relaxed it, with its middle held. A reconstruction may have been missed, and no other thickness was tried.", "The values leave out spin–orbit coupling."], "values": {"mean_surface_energy_J_per_m2": 2.23, "work_function_eV": [3.27, 3.55], "mean_tensile_surface_stress_averaged_over_directions_N_per_m": 2.1, "outer_atoms_move_out_from_slab_middle_A": [{"Zr": -0.11}, {"Zr": -0.2}]}, "structure": {"cell": {"a": 3.236, "b": 17.011, "c": 5.204}, "sites": [["Hf", "4a", 0, 0.1144, 0], ["Zr", "4a", 0, 0.2226, 0.4789], ["Zr", "4a", 0, 0.4418, -0.0003], ["N", "4a", 0, 0.3344, 0.7323]], "relaxed_in": "r²SCAN", "starting_structure": "a calculated one from the Alexandria database", "slab": {"atoms": 48, "thickness_A": 13.3, "surface_cell": {"a": 3.24, "b": 19.94, "gamma": 90.0}}}, "ground_state": {"method": "r²SCAN", "program": "dft", "energy_above_hull_meV_per_atom": 16, "magnetic_order": "none"}, "notes_on_the_results": {"notes": ["The cut breaks 27.9 Hf–Zr (3.10 to 3.35 Å), 12.4 Zr–Zr (3.20 to 3.27 Å) and 4.6 Zr–N (2.28 to 2.31 Å) bonds per nm², for the two new faces together.", "Another cut of this face gives 2.18 J/m², as the mean of its two sides."]}, "run_times": {"this_property": ["The learned potential PET-OMat, first guess at the structure, which DFT may not use (8 atoms): 9 s on 4 vCPUs (AMD EPYC).", "The learned potential PET-OMat, screening and relaxations of candidate slabs, 3 runs (at most 112 atoms): from 65 s (1 face) to 3.3 min (15 faces) on 16 vCPUs, summing to 5.6 min.", "r²SCAN relaxation in a fixed cell (16 atoms, 84 k-points, cell with vacuum, 5 steps): 1.8 min on 4 vCPUs (Intel Xeon 6975P-C).", "r²SCAN single point, 3 runs: from 86 s (16 atoms, 187 k-points, cell with vacuum) to 3.3 min (8 atoms, 1,530 k-points) on 4 vCPUs, summing to 6.2 min.", "r²SCAN relaxation in a fixed cell, 4 runs (cell with vacuum): from 90 s (24 atoms, 48 k-points, 7 steps) to 2.9 min (48 atoms, 24 k-points, 7 steps) on 16 vCPUs (AMD EPYC), summing to 9.0 min.", "r²SCAN single point, 7 runs: from 30 s (8 atoms, 1,547 k-points) to 3.0 min (48 atoms, 63 k-points, cell with vacuum) on 16 vCPUs (AMD EPYC), summing to 10 min.", "Together these used 7.1 vCPU-hours.", "These runs were for 5 cuts of its faces together."]}}